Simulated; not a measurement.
{"molecule": "GaH2Br", "what": "The cross section and rate for the ionisation of bromodihydridogallium by electrons, with its polarisability, in the gas", "formula": "H2BrGa", "about": "Each species is calculated as one molecule in vacuum, in its lowest form found. Molecules are chosen to fill series, and some have never been made.", "series": ["The ions of MH2Br, in the gas", "The ions of GaBrX2, in the gas", "The ions of GaH2X, in the gas", "The ions of GaHₙBr, in the gas", "The ions of GaH₃₋ₙBrₙ, in the gas"], "method": {"structure": "The lowest form found of the neutral, a singlet, from starts that the learned potential OrbMol-v2 proposed. It was relaxed in ωB97X-D3(BJ), in PySCF.", "cross_section": "The binary-encounter-Bethe (BEB) model of Kim and Rudd (Phys. Rev. A 50, 3954), a formula with no fitted constant, on the binding and kinetic energies of Hartree–Fock orbitals from PySCF 2.15.1. Those are in def2-TZVP. The level with the largest share (95%) of the orbital that ωB97X-D3(BJ)'s ion lacks is moved to ωB97M-V's vertical ionisation energy, as is any that lies above that, and the others keep Hartree–Fock's energies, which are often too deep. The rates depend strongly on those levels, so they're rougher than the peak. It's the total over all the ions that a collision gives, but leaves out excitation followed by autoionisation. Orbitals of like energies are listed together. Atoms beyond Ne have that basis uncontracted, and SBKJC core potentials, after Huo and Kim (Chem. Phys. Lett. 319, 576). Ionisation from those cores is left out.", "on_G₀W₀'s_levels": "The same sum, on ωB97X-D3(BJ)'s orbitals in that basis, with their binding energies from PySCF's G₀W₀ (density-fitted, by analytic continuation), and with no level moved. Each estimates a band of the photoelectron spectrum, without spin–orbit coupling, though beyond about 20 eV a real band often breaks up into satellites. Levels that DFT puts deeper than 40 eV only keep DFT's energies, and are marked so. A level's make-up is Löwdin's, in the free atoms' orbitals.", "dipole_and_polarisability": "ωB97M-V without its VV10 term, in PySCF, with all electrons in x2c-TZVPPall and diffuse functions. The polarisability is the electronic part alone, from the dipole in small static fields."}, "checks_against_measurements": ["On 13 measured peak cross sections of main-group molecules (etchants, CO2 and halides of Si, Ga, Ge and Sn), BEB on Hartree–Fock's levels is off by a mean of 1.54 Å² (20.6%), and it misses the limits that were set beforehand (20% in values, 50% in their differences, and 85% of those with the right sign). Its mean signed error is -9.8%, and its largest is 3.71 Å². Its differences between related molecules are 38% off, and 10 of the 11 that are clearly not zero have the right sign. On those 13, BEB on G₀W₀'s levels is off by 22.7%, and misses the limits too. On 7 more (alcohols, oxides of nitrogen and C2H2), which are too few to judge, the two are off by 12.5% and 20.6%, or 16.1% and 19.5% with a rough value for SiMe4.", "The rates, and the cross sections away from the peak, aren't checked.", "On 240 measured photoelectron bands up to 20 eV, of 50 small closed-shell molecules with no metal (matched in order), G₀W₀ is off by a mean of 0.24 eV (1.6%) and at most 1.0 eV, which passes the limit of 3% that was set beforehand. On 58 measured first bands of closed shells, many with heavy atoms, G₀W₀ is off by a mean of 0.15 eV (1.3%) and at most 0.5 eV, which passes the limit of 3% that was set beforehand. Radicals' aren't checked.", "On 16 measured polarisabilities (of hydrides, halides, three metallocenes and OsO4), ωB97M-V is off by a mean of 0.31 Å³ (3.6%), which passes the limit of 6% that was set beforehand, as do its trends. It had no case like this one, so this counts as unchecked."], "vertical_ionisation_energy_eV": {"ωB97M-V": 10.4, "PBE0-D3(BJ)": 10.27, "r²SCAN-D4": 10.19, "B2GP-PLYP-D3(BJ)": 10.44, "CCSD(T)": 10.5}, "Hartree–Fock_orbitals_[binding_eV,kinetic_eV,electrons]": [[10.9, 21.0, 2, "moved to the ionisation energy"], [11.4, 17.8, 2], [12.2, 22.6, 2], [12.8, 18.3, 2], [16.7, 18.1, 2], [27.5, 20.8, 2], [32.9, 349.9, 10], [124.1, 166.8, 6], [180.1, 88.6, 2]], "BEB_cross_section_Å²": {"12 eV": 0.324, "15 eV": 1.63, "20 eV": 3.65, "30 eV": 6.04, "50 eV": 7.66, "70 eV": 7.82, "100 eV": 7.4, "200 eV": 5.74, "500 eV": 3.43, "1000 eV": 2.13}, "its_peak": {"eV": 64, "Å²": 7.84}, "BEB_rate_coefficient_for_Maxwellian_electrons_m³_per_s": {"kT = 2 eV": {"value": 2.3e-16, "with_the_methods'_highest_and_lowest_ionisation_energies": [2.2e-16, 2.4e-16]}, "kT = 3 eV": {"value": 2e-15, "with_the_methods'_highest_and_lowest_ionisation_energies": [1.9e-15, 2.1e-15]}, "kT = 5 eV": {"value": 1.3e-14, "with_the_methods'_highest_and_lowest_ionisation_energies": [1.3e-14, 1.3e-14]}, "kT = 10 eV": {"value": 6.2e-14, "with_the_methods'_highest_and_lowest_ionisation_energies": [6.1e-14, 6.3e-14]}}, "on_G₀W₀'s_levels": {"G₀W₀_levels_[binding_eV,kinetic_eV,electrons,make-up]": [[10.5, 22.6, 2, "80% Br 4p"], [11.0, 18.4, 2, "93% Br 4p"], [11.8, 24.5, 2, "65% Br 4p"], [12.4, 19.3, 2, "46% H 1s, 33% Ga 4p"], [15.9, 20.0, 2, "47% Ga 4s, 32% H 1s"], [23.9, 62.3, 2, "75% Br 4s"], [27.2, 343.1, 10, "97% Ga 3d"], [106.2, 165.7, 6, "100% Ga 3p", "DFT's"], [157.0, 87.9, 2, "99% Ga 3s", "DFT's"]], "BEB_cross_section_Å²": {"12 eV": 0.372, "15 eV": 1.78, "20 eV": 3.88, "30 eV": 6.35, "50 eV": 8.04, "70 eV": 8.2, "100 eV": 7.78, "200 eV": 6.1, "500 eV": 3.69, "1000 eV": 2.31}, "its_peak": {"eV": 64, "Å²": 8.22}, "BEB_rate_coefficient_for_Maxwellian_electrons_m³_per_s": {"kT = 2 eV": 2.5e-16, "kT = 3 eV": 2.1e-15, "kT = 5 eV": 1.4e-14, "kT = 10 eV": 6.5e-14}, "agreement": "Its first level, at 10.52 eV, is 1% above ωB97M-V's vertical ionisation energy without its spin–orbit shift. Its peak is 5% above that on Hartree–Fock's levels, and its rate at kT = 3 eV is 9% above theirs."}, "in_ωB97M-V": {"dipole_moment_D": 1.89, "mean_polarisability_Å³": 7.78}, "atoms_in_ωB97X-D3(BJ)_Å": "Ga 0.000 0.000 0.000; H -0.320 -0.208 -1.505; H 1.050 0.948 0.640; Br -1.228 -1.251 1.466", "run_times": ["ωB97X-D3(BJ) relaxations of a neutral species, with its vibrations, and its single points in four functionals and with spin–orbit coupling, and its ions at that structure, its Hartree–Fock orbitals and its dipole in small fields, in PySCF (4 atoms): 155 s on 4 vCPUs (AMD EPYC).", "ωB97X-D3(BJ) single points of a neutral and its cation, with the neutral's Hartree–Fock orbitals and G0W0 levels, in PySCF (4 atoms): 31 s on 4 vCPUs (AMD EPYC)."]}